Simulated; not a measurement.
{"material": "amorphous Si₀.₉Ta₀.₁O₁.₇₆N₀.₂ on InAs", "family": "amorphous insulators on silicon, germanium and other cubic channels", "design": {"channel": "InAs", "host": "Si", "guest": "Ta", "share": 0.1, "nitrogen": 0.1}, "what": "one cell of amorphous Si₀.₉Ta₀.₁O₁.₇₆N₀.₂", "formula": "Ta4N8O68Si35", "method": "Quenched from the melt with the learned potential PET-MAD, which also gave the vibrations, and relaxed with its cell in r²SCAN (our DFT code). The gap with vibrations is from one snapshot, so its difference from the gap at rest is noisy. A gap is at Γ. It passes over one filled level for every 20 anions, and up to as many empty ones that are spread over fewer than ten atoms. The optical permittivity is from r²SCAN in VASP.", "check_against_measurements": {"summary": "This method failed its check, against internal photoemission from one group on 12 channels and photoemission from seven groups on silicon. Between channels, a change in the insulator's conduction edge over the channel's valence edge was 0.68 eV off (root mean square), where 0.5 was allowed and predicting no change gives 0.70. A change of insulator was 0.69 eV off for electrons, against 0.64, and 0.87 for holes, against 0.92. Without silica, both were about twice as far off as predicting no change. Against internal photoemission, the conduction edges of insulators other than silica lay 0.5 eV too low on silicon, on average, and 0.5 eV too high on germanium. Barriers for holes were 0.7 eV too high on average, and Al₂O₃'s and HfO₂'s on silicon 0.9 to 2.3 eV too high. Nine of the alloy channels weren't compared, SiGe among them. The channel's gap, which the barrier for electrons subtracts, is unchecked, as are the density, the permittivity and the bonds.", "properties": {}}, "caveats": ["By our own rule, a cell is partly crystallised if its cations' strongest Bragg peak is over half a perfect crystal's. Glassy ones have 0.15 to 0.4 of it, and some lie between.", "The hybrid's gaps of these glasses can miss those of real films by about 2 eV either way. Silica's is 9.9 eV against a measured 8.9 (Afanas'ev and Stesmans, 2000)."], "quench_ps": 13.8, "partly_crystallised": false, "density_g_cm3": 2.825, "optical_permittivity_zz": 2.387, "gap_ev": {"r2scan": 4.82, "hse06": 5.906, "dielectric_dependent_pbe0": 8.293, "dielectric_dependent_pbe0_with_vibrations": 8.017}, "cations": {"Si": {"anions_around": 4.0, "median_bond_angstrom": 1.632}, "Ta": {"anions_around": 5.0, "median_bond_angstrom": 1.933}}, "largest_force_left_ev_angstrom": 0.037, "structure_from_learned_potential": {"lattice_angstrom": [[11.938, 0.0, 0.0], [0.0, 11.938, 0.0], [0.0, 0.0, 11.938]], "sites_fractional": [["O", 0.0524, 0.5861, 0.3208], ["O", 0.1659, 0.0682, 0.1819], ["O", 0.5117, 0.6475, 0.7696], ["O", 0.3684, 0.3268, 0.4543], ["Si", 0.0468, 0.4617, 0.3719], ["O", 0.4774, 0.2772, 0.6451], ["O", 0.5628, 0.4337, 0.4064], ["Si", 0.9252, 0.0801, 0.3649], ["Si", 0.7471, 0.2287, 0.906], ["Si", 0.5785, 0.999, 0.4005], ["N", 0.2419, 0.2854, 0.6272], ["Si", 0.5492, 0.7348, 0.8688], ["Si", 0.1924, 0.8869, 0.6808], ["O", 0.497, 0.4279, 0.8282], ["Si", 0.8035, 0.4357, 0.4532], ["O", 0.9348, 0.4672, 0.4464], ["Si", 0.7227, 0.6605, 0.4278], ["Ta", 0.6039, 0.6024, 0.1119], ["Si", 0.0071, 0.508, 0.9103], ["Si", 0.9981, 0.8191, 0.532], ["O", 0.7398, 0.7876, 0.466], ["O", 0.4555, 0.8218, 0.8924], ["O", 0.6502, 0.226, 0.8043], ["O", 0.8423, 0.9721, 0.351], ["Si", 0.0412, 0.7165, 0.7392], ["Si", 0.2538, 0.4656, 0.9434], ["O", 0.3524, 0.1225, 0.2894], ["O", 0.99, 0.7773, 0.4009], ["O", 0.8214, 0.6455, 0.3321], ["N", 0.2807, 0.9296, 0.9717], ["O", 0.3378, 0.4334, 0.0477], ["Si", 0.8992, 0.2464, 0.5661], ["O", 0.8694, 0.3331, 0.1218], ["O", 0.0236, 0.2976, 0.5521], ["O", 0.0486, 0.9415, 0.9522], ["O", 0.9559, 0.7036, 0.1777], ["Si", 0.3504, 0.3456, 0.154], ["Si", 0.1738, 0.9883, 0.9141], ["N", 0.9009, 0.5355, 0.0085], ["O", 0.3687, 0.1154, 0.5447], ["O", 0.5989, 0.9263, 0.2871], ["O", 0.505, 0.0234, 0.9402], ["O", 0.1717, 0.7611, 0.7349], ["O", 0.459, 0.893, 0.1053], ["Si", 0.9669, 0.2582, 0.8092], ["O", 0.1065, 0.89, 0.5734], ["O", 0.2648, 0.9617, 0.4219], ["O", 0.6732, 0.7773, 0.8869], ["N", 0.1675, 0.4295, 0.4459], ["N", 0.4805, 0.2983, 0.2094], ["O", 0.1693, 0.9823, 0.7745], ["Ta", 0.4949, 0.2708, 0.8066], ["Si", 0.5549, 0.1253, 0.014], ["O", 0.8803, 0.1955, 0.8962], ["O", 0.5577, 0.1284, 0.3579], ["O", 0.7552, 0.3884, 0.3332], ["O", 0.5861, 0.656, 0.4063], ["O", 0.0508, 0.032, 0.3708], ["O", 0.2358, 0.3724, 0.8487], ["O", 0.4939, 0.2371, 0.9647], ["Si", 0.8803, 0.6684, 0.07], ["Si", 0.4755, 0.16, 0.2519], ["O", 0.6892, 0.1498, 0.0011], ["Si", 0.1705, 0.164, 0.0855], ["O", 0.3169, 0.9097, 0.6277], ["O", 0.9182, 0.1714, 0.2639], ["O", 0.026, 0.367, 0.277], ["O", 0.748, 0.6649, 0.1032], ["O", 0.0215, 0.6054, 0.8145], ["N", 0.5198, 0.532, 0.2319], ["O", 0.0614, 0.2423, 0.1036], ["O", 0.1766, 0.2064, 0.423], ["O", 0.8939, 0.2272, 0.6986], ["Si", 0.5771, 0.8715, 0.1655], ["Si", 0.3697, 0.2492, 0.5674], ["Si", 0.8072, 0.4251, 0.0452], ["Si", 0.941, 0.8795, 0.9044], ["O", 0.9786, 0.39, 0.848], ["O", 0.3737, 0.5472, 0.4125], ["Si", 0.458, 0.5529, 0.8531], ["Si", 0.2248, 0.2625, 0.7686], ["O", 0.9688, 0.8211, 0.786], ["Si", 0.7534, 0.854, 0.9707], ["O", 0.7438, 0.5487, 0.5033], ["Si", 0.7901, 0.9138, 0.4645], ["O", 0.8202, 0.9508, 0.8988], ["O", 0.1671, 0.1193, 0.9594], ["O", 0.5691, 0.7376, 0.1855], ["Si", 0.5046, 0.5525, 0.3749], ["Ta", 0.6113, 0.3939, 0.2548], ["O", 0.7984, 0.3331, 0.5409], ["Si", 0.1516, 0.3043, 0.5174], ["O", 0.7552, 0.3624, 0.9358], ["N", 0.8777, 0.7817, 0.9877], ["O", 0.2818, 0.2389, 0.1082], ["O", 0.9968, 0.7053, 0.61], ["O", 0.5301, 0.6173, 0.9623], ["O", 0.2914, 0.4078, 0.2593], ["O", 0.0953, 0.2191, 0.7847], ["Si", 0.4143, 0.9233, 0.9786], ["O", 0.1285, 0.506, 0.977], ["O", 0.3449, 0.2012, 0.8001], ["O", 0.3278, 0.5638, 0.8804], ["Si", 0.3014, 0.4304, 0.3931], ["Si", 0.9679, 0.2775, 0.1943], ["Si", 0.954, 0.6799, 0.3116], ["O", 0.4761, 0.9435, 0.4697], ["O", 0.8923, 0.9033, 0.5532], ["O", 0.8896, 0.1405, 0.4828], ["Ta", 0.2016, 0.0776, 0.3368], ["O", 0.5297, 0.0975, 0.1439], ["N", 0.6858, 0.4575, 0.1171], ["O", 0.6826, 0.9936, 0.4874], ["O", 0.6808, 0.8958, 0.0773], ["Si", 0.3577, 0.9821, 0.5203]]}, "structure_after_r2scan": {"lattice_angstrom": [[11.759, -0.217, -0.144], [-0.217, 12.216, -0.186], [-0.144, -0.186, 11.902]], "sites_fractional": [["O", 0.0568, 0.5824, 0.3231], ["O", 0.1581, 0.0738, 0.1805], ["O", 0.5067, 0.6382, 0.7715], ["O", 0.3716, 0.3297, 0.4611], ["Si", 0.05, 0.4627, 0.3766], ["O", 0.4796, 0.279, 0.6494], ["O", 0.5686, 0.4365, 0.4077], ["Si", 0.9163, 0.0874, 0.3561], ["Si", 0.7454, 0.2266, 0.9063], ["Si", 0.5792, 0.003, 0.4003], ["N", 0.2406, 0.2866, 0.6294], ["Si", 0.5435, 0.7288, 0.8716], ["Si", 0.1958, 0.8891, 0.6815], ["O", 0.498, 0.4227, 0.838], ["Si", 0.8078, 0.4436, 0.4584], ["O", 0.9423, 0.4727, 0.4564], ["Si", 0.7307, 0.6609, 0.4279], ["Ta", 0.6046, 0.6018, 0.115], ["Si", 0.0048, 0.5091, 0.9022], ["Si", 0.9981, 0.8197, 0.5292], ["O", 0.7477, 0.7894, 0.4547], ["O", 0.4512, 0.8145, 0.8931], ["O", 0.6456, 0.2165, 0.8044], ["O", 0.8367, 0.9749, 0.3431], ["Si", 0.0399, 0.7169, 0.7367], ["Si", 0.2521, 0.4599, 0.9484], ["O", 0.3525, 0.1275, 0.2914], ["O", 0.9949, 0.7755, 0.3977], ["O", 0.8253, 0.6383, 0.3302], ["N", 0.2833, 0.9356, 0.9724], ["O", 0.3366, 0.4328, 0.0554], ["Si", 0.8908, 0.2513, 0.5607], ["O", 0.8698, 0.34, 0.1191], ["O", 0.02, 0.2986, 0.551], ["O", 0.0518, 0.9402, 0.954], ["O", 0.9638, 0.6953, 0.1769], ["Si", 0.3525, 0.3447, 0.1581], ["Si", 0.1759, 0.9905, 0.9146], ["N", 0.8983, 0.5363, 0.0004], ["O", 0.3634, 0.1203, 0.5438], ["O", 0.5977, 0.9278, 0.2881], ["O", 0.5119, 0.0158, 0.941], ["O", 0.1724, 0.7659, 0.733], ["O", 0.4619, 0.8884, 0.1041], ["Si", 0.9617, 0.2595, 0.8024], ["O", 0.1102, 0.8895, 0.5721], ["O", 0.257, 0.9674, 0.4183], ["O", 0.6708, 0.7719, 0.8898], ["N", 0.1708, 0.4295, 0.4515], ["N", 0.484, 0.2979, 0.2119], ["O", 0.1698, 0.9831, 0.7747], ["Ta", 0.4932, 0.2678, 0.8104], ["Si", 0.556, 0.1224, 0.0149], ["O", 0.8789, 0.1983, 0.8918], ["O", 0.5631, 0.1289, 0.3585], ["O", 0.7621, 0.3958, 0.334], ["O", 0.5917, 0.6544, 0.4112], ["O", 0.0432, 0.0442, 0.3685], ["O", 0.2351, 0.3607, 0.8587], ["O", 0.4935, 0.2288, 0.9662], ["Si", 0.8833, 0.6665, 0.0667], ["Si", 0.478, 0.1623, 0.2534], ["O", 0.6923, 0.1518, 0.0044], ["Si", 0.1656, 0.1657, 0.0851], ["O", 0.3199, 0.9183, 0.6272], ["O", 0.9086, 0.173, 0.2537], ["O", 0.0225, 0.3652, 0.2833], ["O", 0.7504, 0.6654, 0.1026], ["O", 0.0225, 0.606, 0.8093], ["N", 0.5238, 0.5302, 0.2347], ["O", 0.0588, 0.2442, 0.1033], ["O", 0.1764, 0.2127, 0.4204], ["O", 0.884, 0.2258, 0.6914], ["Si", 0.5797, 0.867, 0.1671], ["Si", 0.3685, 0.2515, 0.5699], ["Si", 0.8057, 0.4271, 0.0426], ["Si", 0.9423, 0.8743, 0.9066], ["O", 0.9756, 0.3914, 0.837], ["O", 0.3792, 0.5443, 0.4189], ["Si", 0.4571, 0.5447, 0.8547], ["Si", 0.2214, 0.2583, 0.7688], ["O", 0.9661, 0.8148, 0.7876], ["Si", 0.7557, 0.8482, 0.9758], ["O", 0.7533, 0.5568, 0.5076], ["Si", 0.7923, 0.9165, 0.4576], ["O", 0.8219, 0.9422, 0.9037], ["O", 0.1648, 0.1196, 0.9582], ["O", 0.5704, 0.7364, 0.1866], ["Si", 0.5092, 0.55, 0.3778], ["Ta", 0.6167, 0.3984, 0.2541], ["O", 0.7959, 0.342, 0.5413], ["Si", 0.1495, 0.3062, 0.5178], ["O", 0.7519, 0.3587, 0.9335], ["N", 0.881, 0.7796, 0.991], ["O", 0.2814, 0.2389, 0.1089], ["O", 0.9907, 0.7095, 0.6061], ["O", 0.5268, 0.616, 0.9652], ["O", 0.2942, 0.4025, 0.2653], ["O", 0.0887, 0.2166, 0.7808], ["Si", 0.4168, 0.9193, 0.9779], ["O", 0.1268, 0.5042, 0.9734], ["O", 0.341, 0.1967, 0.7974], ["O", 0.3255, 0.5528, 0.8808], ["Si", 0.3051, 0.428, 0.3996], ["Si", 0.964, 0.2792, 0.1919], ["Si", 0.9603, 0.674, 0.3101], ["O", 0.4723, 0.9539, 0.4675], ["O", 0.8986, 0.9087, 0.5456], ["O", 0.8753, 0.1503, 0.4707], ["Ta", 0.1984, 0.0828, 0.3363], ["O", 0.528, 0.0997, 0.1442], ["N", 0.685, 0.4604, 0.114], ["O", 0.6852, 0.9907, 0.4886], ["O", 0.6868, 0.8909, 0.0835], ["Si", 0.3536, 0.9887, 0.5185]]}, "run_times": ["r²SCAN and HSE06 on the channel's crystal in our DFT code (8 atoms): 52 s on 16 vCPUs (AMD EPYC).", "melt, quench and vibrations of the glass with PET-MAD, 6 runs (115 atoms): 2,370 to 4,252 s each on 4 vCPUs (AMD EPYC).", "r²SCAN relaxation of the glass in our DFT code, 6 runs (115 atoms): 132 to 365 s each on 16 vCPUs (AMD EPYC, Intel Xeon).", "levels of the glass in our DFT code, once with HSE06 and twice with dielectric-dependent PBE0, 6 runs (115 atoms): 312 to 806 s each on 16 vCPUs (AMD EPYC, Intel Xeon).", "melt and quench of the insulator on the channel with PET-MAD, 10 runs (271 atoms): 1,083 to 1,576 s each on 16 vCPUs (AMD EPYC).", "r²SCAN relaxation of the stack in our DFT code, 10 runs (271 atoms): 432 to 842 s each on 16 vCPUs (AMD EPYC, Intel Xeon)."]}